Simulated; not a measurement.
{"material": "amorphous Ca₀.₈Sc₀.₂O₁.₁ on GaN", "family": "amorphous insulators on GaN and silicon carbide", "design": {"channel": "GaN", "host": "Ca", "guest": "Sc", "share": 0.2, "nitrogen": 0}, "what": "one periodic stack of partly crystallised Ca₀.₈Sc₀.₂O₁.₁ and GaN(0001), with two interfaces", "formula": "Ca48Ga120Sc12H18N120O75", "method": "Quenched from the melt with the learned potential PET-MAD, and partly relaxed in r²SCAN with the channel's inner planes held. The barriers use this stack's line-up, HSE06 edges for the channel, and dielectric-dependent PBE0 edges for the vibrating glass. The channel is two mirrored halves, whose backs are capped with hydrogen and face each other across a gap.", "check_against_measurements": {"summary": "Barriers for holes were compared with 18 photoemission values from three groups, mostly of simple oxides on GaN. A change of insulator within one group's values was 0.63 eV off, against 1.03 eV for predicting no change, but among the metal oxides alone it was hardly better than predicting no change. Barriers for electrons failed the same check (1.6 eV off, no better than no change), and oxynitrides, the interface's own dipole and the other properties are unchecked.", "properties": {"barrier for holes": {"bar": "missed, with an error in a change of 0.63 eV, where 0.5 was allowed and predicting no change gives 1.03", "least_change_taken_as_resolved": "0.65 eV"}}, "failed": {"barrier for electrons": "an error in a change of 1.63 eV, against a bar of 0.50 and 1.60 for predicting no change"}}, "known_limit": "Against 12 measured cases on GaN and SiC, ten of this method's conduction edges were within about 0.8 eV, as often high as low. MgO's was about 3 eV too low, and that of an oxide of Al and Ti 1.5 eV too high. So a change in the barrier for electrons between insulators was no better than predicting none.", "caveats": ["By our own rule, a cell is partly crystallised if its cations' strongest Bragg peak is over half a perfect crystal's. Glassy ones have 0.15 to 0.4 of it, and some lie between.", "The hybrid's gaps of these glasses can miss those of real films by about 2 eV either way. Silica's is 9.9 eV against a measured 8.9 (Afanas'ev and Stesmans, 2000), and MgO's barriers on GaN are 2.3 eV for holes and 0.1 for electrons, against a measured 1.2 and 2.8 (Supardan and colleagues, 2019)."], "quench_ps": 14.1, "partly_crystallised": true, "strongest_bragg_peak_of_the_cations": 0.547, "barriers_ev": {"electrons": 1.077, "holes": 0.865}, "r2scan_gap_at_one_k_point_ev": 1.945, "largest_force_left_ev_angstrom": 0.445, "structure_from_learned_potential": {"lattice_angstrom": [[9.567, 5.524, 0.0], [-9.567, 5.524, 0.0], [0.0, 0.0, 53.59]], "sites_fractional": [["Ga", 0.9921, 0.4904, 0.5233], ["Ga", 0.1764, 0.8274, 0.5258], ["Ga", 0.0032, 0.0024, 0.5252], ["Ga", 0.1747, 0.3403, 0.5251], ["Ga", 0.3363, 0.6646, 0.5251], ["Ga", 0.3251, 0.1611, 0.5249], ["Ga", 0.5053, 0.4996, 0.5231], ["Ga", 0.6645, 0.8315, 0.5162], ["Ga", 0.5066, 0.0064, 0.5265], ["Ga", 0.6664, 0.3357, 0.5253], ["Ga", 0.8411, 0.6714, 0.5247], ["Ga", 0.8384, 0.1719, 0.5162], ["N", 0.1657, 0.6574, 0.5121], ["N", 0.338, 0.9988, 0.5127], ["N", 0.1634, 0.1686, 0.5118], ["N", 0.3413, 0.5032, 0.5115], ["N", 0.4999, 0.837, 0.512], ["N", 0.4972, 0.3279, 0.5122], ["N", 0.6734, 0.6694, 0.511], ["N", 0.834, 0.0001, 0.5115], ["N", 0.6703, 0.1717, 0.5119], ["N", 0.83, 0.5009, 0.5117], ["N", 0.009, 0.8374, 0.5131], ["N", 0.0073, 0.333, 0.51], ["Ga", 0.1666, 0.6659, 0.4757], ["Ga", 0.3332, 0.9997, 0.4762], ["Ga", 0.1668, 0.1676, 0.4757], ["Ga", 0.3341, 0.5004, 0.4754], ["Ga", 0.4968, 0.8337, 0.4748], ["Ga", 0.499, 0.3316, 0.4757], ["Ga", 0.6676, 0.6643, 0.4742], ["Ga", 0.8357, 0.0001, 0.4736], ["Ga", 0.6643, 0.1673, 0.4748], ["Ga", 0.8325, 0.4999, 0.4754], ["Ga", 0.0021, 0.8338, 0.4762], ["Ga", 0.0039, 0.336, 0.4739], ["N", 0.0, 0.5, 0.4632], ["N", 0.1667, 0.8333, 0.4632], ["N", 0.0, 0.0, 0.4632], ["N", 0.1667, 0.3333, 0.4632], ["N", 0.3333, 0.6667, 0.4632], ["N", 0.3333, 0.1667, 0.4632], ["N", 0.5, 0.5, 0.4632], ["N", 0.6667, 0.8333, 0.4632], ["N", 0.5, 0.0, 0.4632], ["N", 0.6667, 0.3333, 0.4632], ["N", 0.8333, 0.6667, 0.4632], ["N", 0.8333, 0.1667, 0.4632], ["Ga", 0.0, 0.5, 0.4266], ["Ga", 0.1667, 0.8333, 0.4266], ["Ga", 0.0, 0.0, 0.4266], ["Ga", 0.1667, 0.3333, 0.4266], ["Ga", 0.3333, 0.6667, 0.4266], ["Ga", 0.3333, 0.1667, 0.4266], ["Ga", 0.5, 0.5, 0.4266], ["Ga", 0.6667, 0.8333, 0.4266], ["Ga", 0.5, 0.0, 0.4266], ["Ga", 0.6667, 0.3333, 0.4266], ["Ga", 0.8333, 0.6667, 0.4266], ["Ga", 0.8333, 0.1667, 0.4266], ["N", 0.1667, 0.6667, 0.4147], ["N", 0.3333, 1.0, 0.4147], ["N", 0.1667, 0.1667, 0.4147], ["N", 0.3333, 0.5, 0.4147], ["N", 0.5, 0.8333, 0.4147], ["N", 0.5, 0.3333, 0.4147], ["N", 0.6667, 0.6667, 0.4147], ["N", 0.8333, 1.0, 0.4147], ["N", 0.6667, 0.1667, 0.4147], ["N", 0.8333, 0.5, 0.4147], ["N", 0.0, 0.8333, 0.4147], ["N", 1.0, 0.3333, 0.4147], ["Ga", 0.1667, 0.6667, 0.3782], ["Ga", 0.3333, 1.0, 0.3782], ["Ga", 0.1667, 0.1667, 0.3782], ["Ga", 0.3333, 0.5, 0.3782], ["Ga", 0.5, 0.8333, 0.3782], ["Ga", 0.5, 0.3333, 0.3782], ["Ga", 0.6667, 0.6667, 0.3782], ["Ga", 0.8333, 1.0, 0.3782], ["Ga", 0.6667, 0.1667, 0.3782], ["Ga", 0.8333, 0.5, 0.3782], ["Ga", 0.0, 0.8333, 0.3782], ["Ga", 1.0, 0.3333, 0.3782], ["N", 0.0, 0.5, 0.3662], ["N", 0.1667, 0.8333, 0.3662], ["N", 0.0, 0.0, 0.3662], ["N", 0.1667, 0.3333, 0.3662], ["N", 0.3333, 0.6667, 0.3662], ["N", 0.3333, 0.1667, 0.3662], ["N", 0.5, 0.5, 0.3662], ["N", 0.6667, 0.8333, 0.3662], ["N", 0.5, 0.0, 0.3662], ["N", 0.6667, 0.3333, 0.3662], ["N", 0.8333, 0.6667, 0.3662], ["N", 0.8333, 0.1667, 0.3662], ["Ga", 0.0, 0.5, 0.3297], ["Ga", 0.1667, 0.8333, 0.3297], ["Ga", 0.0, 0.0, 0.3297], ["Ga", 0.1667, 0.3333, 0.3297], ["Ga", 0.3333, 0.6667, 0.3297], ["Ga", 0.3333, 0.1667, 0.3297], ["Ga", 0.5, 0.5, 0.3297], ["Ga", 0.6667, 0.8333, 0.3297], ["Ga", 0.5, 0.0, 0.3297], ["Ga", 0.6667, 0.3333, 0.3297], ["Ga", 0.8333, 0.6667, 0.3297], ["Ga", 0.8333, 0.1667, 0.3297], ["N", 0.1667, 0.6667, 0.3178], ["N", 0.3333, 1.0, 0.3178], ["N", 0.1667, 0.1667, 0.3178], ["N", 0.3333, 0.5, 0.3178], ["N", 0.5, 0.8333, 0.3178], ["N", 0.5, 0.3333, 0.3178], ["N", 0.6667, 0.6667, 0.3178], ["N", 0.8333, 1.0, 0.3178], ["N", 0.6667, 0.1667, 0.3178], ["N", 0.8333, 0.5, 0.3178], ["N", 0.0, 0.8333, 0.3178], ["N", 1.0, 0.3333, 0.3178], ["H", 0.3333, 1.0, 0.2987], ["H", 0.1667, 0.1667, 0.2987], ["H", 0.3333, 0.5, 0.2987], ["H", 0.5, 0.8333, 0.2987], ["H", 0.6667, 0.6667, 0.2987], ["H", 0.6667, 0.1667, 0.2987], ["H", 0.8333, 0.5, 0.2987], ["H", 0.0, 0.8333, 0.2987], ["H", 1.0, 0.3333, 0.2987], ["Ga", 0.9985, 0.5, 0.0066], ["Ga", 0.1668, 0.8361, 0.9999], ["Ga", 0.0006, 0.9997, 0.0003], ["Ga", 0.1883, 0.3392, 0.002], ["Ga", 0.3249, 0.665, 0.0002], ["Ga", 0.3289, 0.1608, 0.998], ["Ga", 0.4779, 0.4865, 0.0008], ["Ga", 0.661, 0.8296, 0.9985], ["Ga", 0.5051, 0.0037, 0.9986], ["Ga", 0.6594, 0.3393, 0.9984], ["Ga", 0.8274, 0.6685, 0.9994], ["Ga", 0.8411, 0.1694, 0.9971], ["N", 0.1623, 0.6692, 0.0128], ["N", 0.3354, 0.9984, 0.0117], ["N", 0.167, 0.1641, 0.0127], ["N", 0.3336, 0.5108, 0.0152], ["N", 0.4954, 0.833, 0.0111], ["N", 0.4921, 0.3288, 0.012], ["N", 0.6546, 0.6578, 0.0109], ["N", 0.8303, 0.9997, 0.011], ["N", 0.6741, 0.175, 0.0098], ["N", 0.8307, 0.501, 0.0116], ["N", 0.998, 0.831, 0.0122], ["N", 0.0092, 0.3354, 0.0104], ["Ga", 0.1684, 0.6692, 0.0494], ["Ga", 0.3342, 0.0003, 0.048], ["Ga", 0.1672, 0.1653, 0.0487], ["Ga", 0.3342, 0.5019, 0.0502], ["Ga", 0.4998, 0.8337, 0.0477], ["Ga", 0.4984, 0.3322, 0.0483], ["Ga", 0.6645, 0.6657, 0.0478], ["Ga", 0.8327, 0.9997, 0.0477], ["Ga", 0.6677, 0.1676, 0.0472], ["Ga", 0.8308, 0.5002, 0.0489], ["Ga", 0.0001, 0.8331, 0.0483], ["Ga", 0.0008, 0.3311, 0.0487], ["N", 0.0, 0.5, 0.0604], ["N", 0.1667, 0.8333, 0.0604], ["N", 0.0, 0.0, 0.0604], ["N", 0.1667, 0.3333, 0.0604], ["N", 0.3333, 0.6667, 0.0604], ["N", 0.3333, 0.1667, 0.0604], ["N", 0.5, 0.5, 0.0604], ["N", 0.6667, 0.8333, 0.0604], ["N", 0.5, 0.0, 0.0604], ["N", 0.6667, 0.3333, 0.0604], ["N", 0.8333, 0.6667, 0.0604], ["N", 0.8333, 0.1667, 0.0604], ["Ga", 0.0, 0.5, 0.0969], ["Ga", 0.1667, 0.8333, 0.0969], ["Ga", 0.0, 0.0, 0.0969], ["Ga", 0.1667, 0.3333, 0.0969], ["Ga", 0.3333, 0.6667, 0.0969], ["Ga", 0.3333, 0.1667, 0.0969], ["Ga", 0.5, 0.5, 0.0969], ["Ga", 0.6667, 0.8333, 0.0969], ["Ga", 0.5, 0.0, 0.0969], ["Ga", 0.6667, 0.3333, 0.0969], ["Ga", 0.8333, 0.6667, 0.0969], ["Ga", 0.8333, 0.1667, 0.0969], ["N", 0.1667, 0.6667, 0.1089], ["N", 0.3333, 1.0, 0.1089], ["N", 0.1667, 0.1667, 0.1089], ["N", 0.3333, 0.5, 0.1089], ["N", 0.5, 0.8333, 0.1089], ["N", 0.5, 0.3333, 0.1089], ["N", 0.6667, 0.6667, 0.1089], ["N", 0.8333, 1.0, 0.1089], ["N", 0.6667, 0.1667, 0.1089], ["N", 0.8333, 0.5, 0.1089], ["N", 0.0, 0.8333, 0.1089], ["N", 1.0, 0.3333, 0.1089], ["Ga", 0.1667, 0.6667, 0.1454], ["Ga", 0.3333, 1.0, 0.1454], ["Ga", 0.1667, 0.1667, 0.1454], ["Ga", 0.3333, 0.5, 0.1454], ["Ga", 0.5, 0.8333, 0.1454], ["Ga", 0.5, 0.3333, 0.1454], ["Ga", 0.6667, 0.6667, 0.1454], ["Ga", 0.8333, 1.0, 0.1454], ["Ga", 0.6667, 0.1667, 0.1454], ["Ga", 0.8333, 0.5, 0.1454], ["Ga", 0.0, 0.8333, 0.1454], ["Ga", 1.0, 0.3333, 0.1454], ["N", 0.0, 0.5, 0.1573], ["N", 0.1667, 0.8333, 0.1573], ["N", 0.0, 0.0, 0.1573], ["N", 0.1667, 0.3333, 0.1573], ["N", 0.3333, 0.6667, 0.1573], ["N", 0.3333, 0.1667, 0.1573], ["N", 0.5, 0.5, 0.1573], ["N", 0.6667, 0.8333, 0.1573], ["N", 0.5, 0.0, 0.1573], ["N", 0.6667, 0.3333, 0.1573], ["N", 0.8333, 0.6667, 0.1573], ["N", 0.8333, 0.1667, 0.1573], ["Ga", 0.0, 0.5, 0.1939], ["Ga", 0.1667, 0.8333, 0.1939], ["Ga", 0.0, 0.0, 0.1939], ["Ga", 0.1667, 0.3333, 0.1939], ["Ga", 0.3333, 0.6667, 0.1939], ["Ga", 0.3333, 0.1667, 0.1939], ["Ga", 0.5, 0.5, 0.1939], ["Ga", 0.6667, 0.8333, 0.1939], ["Ga", 0.5, 0.0, 0.1939], ["Ga", 0.6667, 0.3333, 0.1939], ["Ga", 0.8333, 0.6667, 0.1939], ["Ga", 0.8333, 0.1667, 0.1939], ["N", 0.1667, 0.6667, 0.2058], ["N", 0.3333, 1.0, 0.2058], ["N", 0.1667, 0.1667, 0.2058], ["N", 0.3333, 0.5, 0.2058], ["N", 0.5, 0.8333, 0.2058], ["N", 0.5, 0.3333, 0.2058], ["N", 0.6667, 0.6667, 0.2058], ["N", 0.8333, 1.0, 0.2058], ["N", 0.6667, 0.1667, 0.2058], ["N", 0.8333, 0.5, 0.2058], ["N", 0.0, 0.8333, 0.2058], ["N", 1.0, 0.3333, 0.2058], ["H", 0.3333, 1.0, 0.2248], ["H", 0.1667, 0.1667, 0.2248], ["H", 0.3333, 0.5, 0.2248], ["H", 0.5, 0.8333, 0.2248], ["H", 0.6667, 0.6667, 0.2248], ["H", 0.6667, 0.1667, 0.2248], ["H", 0.8333, 0.5, 0.2248], ["H", 0.0, 0.8333, 0.2248], ["H", 1.0, 0.3333, 0.2248], ["O", 0.9032, 0.5082, 0.861], ["O", 0.1648, 0.9135, 0.6574], ["O", 0.8775, 0.1941, 0.9623], ["O", 0.9514, 0.9048, 0.9199], ["Ca", 0.5721, 0.4307, 0.688], ["Ca", 0.3959, 0.3084, 0.9396], ["Ca", 0.7213, 0.5374, 0.9349], ["Ca", 0.2314, 0.1161, 0.6894], ["O", 0.3417, 0.3372, 0.7123], ["O", 0.7054, 0.3452, 0.7062], ["O", 0.2266, 0.7107, 0.6113], ["Ca", 0.3139, 0.674, 0.7797], ["Ca", 0.1339, 0.1867, 0.5804], ["O", 0.7996, 0.5511, 0.6582], ["O", 0.9064, 0.4639, 0.7556], ["Sc", 0.3321, 0.8864, 0.8869], ["Ca", 0.9036, 0.4347, 0.6817], ["Ca", 0.7832, 0.882, 0.7261], ["O", 0.3346, 0.8077, 0.9241], ["O", 0.1739, 0.8262, 0.9645], ["Sc", 0.1629, 0.6561, 0.9404], ["O", 0.8066, 0.5647, 0.8056], ["O", 0.0087, 0.9633, 0.7068], ["Sc", 0.2923, 0.6098, 0.6339], ["O", 0.9773, 0.6374, 0.9302], ["Ca", 0.5531, 0.7808, 0.6829], ["O", 0.6524, 0.3313, 0.5604], ["O", 0.0146, 0.9974, 0.9668], ["O", 0.3387, 0.6581, 0.7036], ["Sc", 0.9957, 0.8198, 0.948], ["Ca", 0.6974, 0.2232, 0.9473], ["O", 0.1267, 0.484, 0.9203], ["O", 0.6464, 0.1118, 0.7617], ["O", 0.6512, 0.8287, 0.9648], ["O", 0.2024, 0.7748, 0.7564], ["O", 0.7866, 0.8884, 0.6577], ["Sc", 0.9769, 0.9841, 0.7729], ["O", 0.9695, 0.9961, 0.5591], ["O", 0.2313, 0.4391, 0.6127], ["Ca", 0.1032, 0.6885, 0.8501], ["O", 0.5786, 0.457, 0.6087], ["O", 0.4332, 0.5654, 0.6548], ["Ca", 0.5471, 0.2239, 0.8843], ["O", 0.7046, 0.0116, 0.7044], ["O", 0.7078, 0.2693, 0.8194], ["O", 0.5488, 0.519, 0.5564], ["Sc", 0.7556, 0.4474, 0.8361], ["Ca", 0.0033, 0.6448, 0.63], ["O", 0.2121, 0.2647, 0.9139], ["O", 0.493, 0.8804, 0.7947], ["O", 0.8782, 0.1185, 0.6044], ["O", 0.6468, 0.3704, 0.9651], ["Ca", 0.9329, 0.4752, 0.9001], ["O", 0.4536, 0.1763, 0.7903], ["Sc", 0.5085, 0.1704, 0.8263], ["Sc", 0.6933, 0.5105, 0.5764], ["Ca", 0.451, 0.1673, 0.5817], ["O", 0.3056, 0.7128, 0.8694], ["O", 0.9449, 0.4219, 0.5547], ["O", 0.1246, 0.2141, 0.6592], ["O", 0.1208, 0.5358, 0.656], ["Sc", 0.3634, 0.0377, 0.64], ["Ca", 0.7905, 0.9015, 0.5873], ["O", 0.02, 0.3382, 0.7085], ["Ca", 0.254, 0.8036, 0.6867], ["O", 0.1707, 0.0857, 0.7571], ["Ca", 0.4161, 0.851, 0.5848], ["Ca", 0.7968, 0.5509, 0.732], ["Ca", 0.3407, 0.33, 0.635], ["O", 0.3599, 0.6729, 0.5589], ["Ca", 0.402, 0.2623, 0.7532], ["O", 0.4559, 0.9292, 0.6614], ["O", 0.8114, 0.9077, 0.7954], ["O", 0.025, 0.6936, 0.7088], ["Ca", 0.5888, 0.1177, 0.6881], ["Ca", 0.4678, 0.7009, 0.9433], ["O", 0.9053, 0.803, 0.6111], ["Ca", 0.1269, 0.2619, 0.738], ["Ca", 0.3039, 0.4832, 0.8976], ["O", 0.8964, 0.0779, 0.753], ["O", 0.3336, 0.1272, 0.9649], ["O", 0.3116, 0.3757, 0.9739], ["Ca", 0.0464, 0.8544, 0.5762], ["O", 0.4505, 0.2196, 0.6608], ["O", 0.5522, 0.3322, 0.8487], ["O", 0.8836, 0.4273, 0.6099], ["Ca", 0.1242, 0.5658, 0.732], ["Ca", 0.6833, 0.3418, 0.6337], ["O", 0.191, 0.373, 0.5587], ["O", 0.1878, 0.7962, 0.5592], ["Ca", 0.4633, 0.5745, 0.7336], ["Ca", 0.8932, 0.7648, 0.682], ["Ca", 0.9928, 0.3138, 0.6305], ["O", 0.2565, 0.1145, 0.6142], ["O", 0.4914, 0.5344, 0.923], ["Ca", 0.1435, 0.0389, 0.899], ["O", 0.2715, 0.6178, 0.9674], ["Ca", 0.6716, 0.6777, 0.6329], ["Ca", 0.403, 0.532, 0.5813], ["O", 0.6751, 0.6612, 0.7045], ["O", 0.7938, 0.2221, 0.6582], ["Ca", 0.8119, 0.2243, 0.7336], ["O", 0.7128, 0.3413, 0.9126], ["Sc", 0.3553, 0.9837, 0.9461], ["O", 0.8467, 0.6781, 0.5591], ["O", 0.2798, 0.1372, 0.5579], ["Ca", 0.4113, 0.8264, 0.8335], ["O", 0.5313, 0.1, 0.6155], ["O", 0.825, 0.6896, 0.9659], ["O", 0.5991, 0.4723, 0.7565], ["Ca", 0.7009, 0.3338, 0.7796], ["Ca", 0.1158, 0.319, 0.9459], ["Ca", 0.2321, 0.4413, 0.6848], ["O", 0.9237, 0.7937, 0.7575], ["Ca", 0.6633, 0.0046, 0.6333], ["Ca", 0.4115, 0.9869, 0.7676], ["O", 0.2525, 0.4838, 0.7546], ["Ca", 0.8401, 0.98, 0.9456], ["Sc", 0.6789, 0.9553, 0.7766], ["O", 0.4615, 0.0261, 0.8564], ["Ca", 0.9021, 0.1064, 0.681], ["Ca", 0.1318, 0.5603, 0.5763], ["Ca", 0.0366, 0.996, 0.6362], ["O", 0.5724, 0.7884, 0.6069], ["Sc", 0.1136, 0.8803, 0.732], ["Ca", 0.7951, 0.254, 0.5791], ["O", 0.1609, 0.8714, 0.8767], ["O", 0.5246, 0.0192, 0.964], ["O", 0.5445, 0.0342, 0.5599], ["O", 0.606, 0.7773, 0.7565], ["O", 0.3764, 0.0777, 0.9122], ["O", 0.2997, 0.9906, 0.7146], ["Ca", 0.7114, 0.6737, 0.782], ["O", 0.1966, 0.6997, 0.8125], ["Ca", 0.014, 0.6545, 0.7837]]}, "structure_after_r2scan": {"lattice_angstrom": [[9.567, 5.524, 0.0], [-9.567, 5.524, 0.0], [0.0, 0.0, 53.59]], "sites_fractional": [["Ga", 0.9883, 0.4831, 0.5222], ["Ga", 0.1816, 0.8392, 0.5262], ["Ga", 0.9997, 0.9984, 0.5256], ["Ga", 0.1734, 0.336, 0.5242], ["Ga", 0.3297, 0.6592, 0.5253], ["Ga", 0.3303, 0.1712, 0.5242], ["Ga", 0.5104, 0.5052, 0.5234], ["Ga", 0.6683, 0.8369, 0.5169], ["Ga", 0.5092, 0.0043, 0.526], ["Ga", 0.6632, 0.3311, 0.5252], ["Ga", 0.843, 0.6662, 0.5246], ["Ga", 0.8481, 0.1928, 0.522], ["N", 0.1616, 0.6608, 0.5135], ["N", 0.3435, 0.0068, 0.5125], ["N", 0.1614, 0.164, 0.5115], ["N", 0.3422, 0.502, 0.5117], ["N", 0.497, 0.8314, 0.5122], ["N", 0.5014, 0.3352, 0.5116], ["N", 0.6789, 0.6744, 0.5112], ["N", 0.8357, 0.0102, 0.5132], ["N", 0.6715, 0.1706, 0.5119], ["N", 0.8288, 0.4956, 0.5113], ["N", 0.0084, 0.8358, 0.5131], ["N", 0.015, 0.3379, 0.5082], ["Ga", 0.1654, 0.666, 0.4763], ["Ga", 0.3346, 0.0013, 0.4762], ["Ga", 0.166, 0.1668, 0.4756], ["Ga", 0.3339, 0.4998, 0.4756], ["Ga", 0.4967, 0.8331, 0.4751], ["Ga", 0.5, 0.3329, 0.4755], ["Ga", 0.6682, 0.6654, 0.4745], ["Ga", 0.8367, 0.004, 0.4751], ["Ga", 0.6664, 0.1674, 0.4755], ["Ga", 0.832, 0.4989, 0.4752], ["Ga", 0.002, 0.8339, 0.4763], ["Ga", 0.0027, 0.3343, 0.4735], ["N", 0.0, 0.5, 0.4632], ["N", 0.1667, 0.8333, 0.4632], ["N", 0.0, 0.0, 0.4632], ["N", 0.1667, 0.3333, 0.4632], ["N", 0.3333, 0.6667, 0.4632], ["N", 0.3333, 0.1667, 0.4632], ["N", 0.5, 0.5, 0.4632], ["N", 0.6667, 0.8333, 0.4632], ["N", 0.5, 0.0, 0.4632], ["N", 0.6667, 0.3333, 0.4632], ["N", 0.8333, 0.6667, 0.4632], ["N", 0.8333, 0.1667, 0.4632], ["Ga", 0.0, 0.5, 0.4266], ["Ga", 0.1667, 0.8333, 0.4266], ["Ga", 0.0, 0.0, 0.4266], ["Ga", 0.1667, 0.3333, 0.4266], ["Ga", 0.3333, 0.6667, 0.4266], ["Ga", 0.3333, 0.1667, 0.4266], ["Ga", 0.5, 0.5, 0.4266], ["Ga", 0.6667, 0.8333, 0.4266], ["Ga", 0.5, 0.0, 0.4266], ["Ga", 0.6667, 0.3333, 0.4266], ["Ga", 0.8333, 0.6667, 0.4266], ["Ga", 0.8333, 0.1667, 0.4266], ["N", 0.1667, 0.6667, 0.4147], ["N", 0.3333, 1.0, 0.4147], ["N", 0.1667, 0.1667, 0.4147], ["N", 0.3333, 0.5, 0.4147], ["N", 0.5, 0.8333, 0.4147], ["N", 0.5, 0.3333, 0.4147], ["N", 0.6667, 0.6667, 0.4147], ["N", 0.8333, 1.0, 0.4147], ["N", 0.6667, 0.1667, 0.4147], ["N", 0.8333, 0.5, 0.4147], ["N", 0.0, 0.8333, 0.4147], ["N", 1.0, 0.3333, 0.4147], ["Ga", 0.1667, 0.6667, 0.3782], ["Ga", 0.3333, 1.0, 0.3782], ["Ga", 0.1667, 0.1667, 0.3782], ["Ga", 0.3333, 0.5, 0.3782], ["Ga", 0.5, 0.8333, 0.3782], ["Ga", 0.5, 0.3333, 0.3782], ["Ga", 0.6667, 0.6667, 0.3782], ["Ga", 0.8333, 1.0, 0.3782], ["Ga", 0.6667, 0.1667, 0.3782], ["Ga", 0.8333, 0.5, 0.3782], ["Ga", 0.0, 0.8333, 0.3782], ["Ga", 1.0, 0.3333, 0.3782], ["N", 0.0, 0.5, 0.3662], ["N", 0.1667, 0.8333, 0.3662], ["N", 0.0, 0.0, 0.3662], ["N", 0.1667, 0.3333, 0.3662], ["N", 0.3333, 0.6667, 0.3662], ["N", 0.3333, 0.1667, 0.3662], ["N", 0.5, 0.5, 0.3662], ["N", 0.6667, 0.8333, 0.3662], ["N", 0.5, 0.0, 0.3662], ["N", 0.6667, 0.3333, 0.3662], ["N", 0.8333, 0.6667, 0.3662], ["N", 0.8333, 0.1667, 0.3662], ["Ga", 0.0, 0.5, 0.3297], ["Ga", 0.1667, 0.8333, 0.3297], ["Ga", 0.0, 0.0, 0.3297], ["Ga", 0.1667, 0.3333, 0.3297], ["Ga", 0.3333, 0.6667, 0.3297], ["Ga", 0.3333, 0.1667, 0.3297], ["Ga", 0.5, 0.5, 0.3297], ["Ga", 0.6667, 0.8333, 0.3297], ["Ga", 0.5, 0.0, 0.3297], ["Ga", 0.6667, 0.3333, 0.3297], ["Ga", 0.8333, 0.6667, 0.3297], ["Ga", 0.8333, 0.1667, 0.3297], ["N", 0.1667, 0.6667, 0.3178], ["N", 0.3333, 1.0, 0.3178], ["N", 0.1667, 0.1667, 0.3178], ["N", 0.3333, 0.5, 0.3178], ["N", 0.5, 0.8333, 0.3178], ["N", 0.5, 0.3333, 0.3178], ["N", 0.6667, 0.6667, 0.3178], ["N", 0.8333, 1.0, 0.3178], ["N", 0.6667, 0.1667, 0.3178], ["N", 0.8333, 0.5, 0.3178], ["N", 0.0, 0.8333, 0.3178], ["N", 1.0, 0.3333, 0.3178], ["H", 0.3333, 1.0, 0.2987], ["H", 0.1667, 0.1667, 0.2987], ["H", 0.3333, 0.5, 0.2987], ["H", 0.5, 0.8333, 0.2987], ["H", 0.6667, 0.6667, 0.2987], ["H", 0.6667, 0.1667, 0.2987], ["H", 0.8333, 0.5, 0.2987], ["H", 0.0, 0.8333, 0.2987], ["H", 1.0, 0.3333, 0.2987], ["Ga", 0.9994, 0.4992, 0.0064], ["Ga", 0.1654, 0.8347, 0.9994], ["Ga", 0.0007, 1.0, 0.9997], ["Ga", 0.1789, 0.3338, 0.9986], ["Ga", 0.3251, 0.6645, 0.9995], ["Ga", 0.3288, 0.1608, 0.9977], ["Ga", 0.4971, 0.4988, 0.006], ["Ga", 0.6591, 0.829, 0.9988], ["Ga", 0.501, 0.0002, 0.998], ["Ga", 0.6625, 0.3384, 0.999], ["Ga", 0.8306, 0.6692, 0.9995], ["Ga", 0.8359, 0.1667, 0.9971], ["N", 0.1631, 0.6687, 0.0129], ["N", 0.334, 0.9978, 0.0115], ["N", 0.1675, 0.1646, 0.0121], ["N", 0.3332, 0.5038, 0.0129], ["N", 0.494, 0.8315, 0.0114], ["N", 0.4937, 0.3296, 0.0122], ["N", 0.6645, 0.6661, 0.0126], ["N", 0.8293, 0.9987, 0.0109], ["N", 0.6697, 0.1709, 0.0101], ["N", 0.8322, 0.5017, 0.012], ["N", 0.9993, 0.8319, 0.0121], ["N", 0.0051, 0.3326, 0.0105], ["Ga", 0.1681, 0.6694, 0.0492], ["Ga", 0.3339, 0.9999, 0.0477], ["Ga", 0.1672, 0.1658, 0.048], ["Ga", 0.3318, 0.5006, 0.0491], ["Ga", 0.4995, 0.8338, 0.0477], ["Ga", 0.4983, 0.3305, 0.0488], ["Ga", 0.6678, 0.6685, 0.049], ["Ga", 0.8329, 0.9998, 0.0475], ["Ga", 0.667, 0.1665, 0.0472], ["Ga", 0.8314, 0.5005, 0.0488], ["Ga", 0.0006, 0.8337, 0.0481], ["Ga", 0.0004, 0.3304, 0.0483], ["N", 0.0, 0.5, 0.0604], ["N", 0.1667, 0.8333, 0.0604], ["N", 0.0, 0.0, 0.0604], ["N", 0.1667, 0.3333, 0.0604], ["N", 0.3333, 0.6667, 0.0604], ["N", 0.3333, 0.1667, 0.0604], ["N", 0.5, 0.5, 0.0604], ["N", 0.6667, 0.8333, 0.0604], ["N", 0.5, 0.0, 0.0604], ["N", 0.6667, 0.3333, 0.0604], ["N", 0.8333, 0.6667, 0.0604], ["N", 0.8333, 0.1667, 0.0604], ["Ga", 0.0, 0.5, 0.0969], ["Ga", 0.1667, 0.8333, 0.0969], ["Ga", 0.0, 0.0, 0.0969], ["Ga", 0.1667, 0.3333, 0.0969], ["Ga", 0.3333, 0.6667, 0.0969], ["Ga", 0.3333, 0.1667, 0.0969], ["Ga", 0.5, 0.5, 0.0969], ["Ga", 0.6667, 0.8333, 0.0969], ["Ga", 0.5, 0.0, 0.0969], ["Ga", 0.6667, 0.3333, 0.0969], ["Ga", 0.8333, 0.6667, 0.0969], ["Ga", 0.8333, 0.1667, 0.0969], ["N", 0.1667, 0.6667, 0.1089], ["N", 0.3333, 1.0, 0.1089], ["N", 0.1667, 0.1667, 0.1089], ["N", 0.3333, 0.5, 0.1089], ["N", 0.5, 0.8333, 0.1089], ["N", 0.5, 0.3333, 0.1089], ["N", 0.6667, 0.6667, 0.1089], ["N", 0.8333, 1.0, 0.1089], ["N", 0.6667, 0.1667, 0.1089], ["N", 0.8333, 0.5, 0.1089], ["N", 0.0, 0.8333, 0.1089], ["N", 1.0, 0.3333, 0.1089], ["Ga", 0.1667, 0.6667, 0.1454], ["Ga", 0.3333, 1.0, 0.1454], ["Ga", 0.1667, 0.1667, 0.1454], ["Ga", 0.3333, 0.5, 0.1454], ["Ga", 0.5, 0.8333, 0.1454], ["Ga", 0.5, 0.3333, 0.1454], ["Ga", 0.6667, 0.6667, 0.1454], ["Ga", 0.8333, 1.0, 0.1454], ["Ga", 0.6667, 0.1667, 0.1454], ["Ga", 0.8333, 0.5, 0.1454], ["Ga", 0.0, 0.8333, 0.1454], ["Ga", 1.0, 0.3333, 0.1454], ["N", 0.0, 0.5, 0.1573], ["N", 0.1667, 0.8333, 0.1573], ["N", 0.0, 0.0, 0.1573], ["N", 0.1667, 0.3333, 0.1573], ["N", 0.3333, 0.6667, 0.1573], ["N", 0.3333, 0.1667, 0.1573], ["N", 0.5, 0.5, 0.1573], ["N", 0.6667, 0.8333, 0.1573], ["N", 0.5, 0.0, 0.1573], ["N", 0.6667, 0.3333, 0.1573], ["N", 0.8333, 0.6667, 0.1573], ["N", 0.8333, 0.1667, 0.1573], ["Ga", 0.0, 0.5, 0.1939], ["Ga", 0.1667, 0.8333, 0.1939], ["Ga", 0.0, 0.0, 0.1939], ["Ga", 0.1667, 0.3333, 0.1939], ["Ga", 0.3333, 0.6667, 0.1939], ["Ga", 0.3333, 0.1667, 0.1939], ["Ga", 0.5, 0.5, 0.1939], ["Ga", 0.6667, 0.8333, 0.1939], ["Ga", 0.5, 0.0, 0.1939], ["Ga", 0.6667, 0.3333, 0.1939], ["Ga", 0.8333, 0.6667, 0.1939], ["Ga", 0.8333, 0.1667, 0.1939], ["N", 0.1667, 0.6667, 0.2058], ["N", 0.3333, 1.0, 0.2058], ["N", 0.1667, 0.1667, 0.2058], ["N", 0.3333, 0.5, 0.2058], ["N", 0.5, 0.8333, 0.2058], ["N", 0.5, 0.3333, 0.2058], ["N", 0.6667, 0.6667, 0.2058], ["N", 0.8333, 1.0, 0.2058], ["N", 0.6667, 0.1667, 0.2058], ["N", 0.8333, 0.5, 0.2058], ["N", 0.0, 0.8333, 0.2058], ["N", 1.0, 0.3333, 0.2058], ["H", 0.3333, 1.0, 0.2248], ["H", 0.1667, 0.1667, 0.2248], ["H", 0.3333, 0.5, 0.2248], ["H", 0.5, 0.8333, 0.2248], ["H", 0.6667, 0.6667, 0.2248], ["H", 0.6667, 0.1667, 0.2248], ["H", 0.8333, 0.5, 0.2248], ["H", 0.0, 0.8333, 0.2248], ["H", 1.0, 0.3333, 0.2248], ["O", 0.8853, 0.4903, 0.8602], ["O", 0.1301, 0.8675, 0.6542], ["O", 0.854, 0.1784, 0.9622], ["O", 0.9313, 0.8958, 0.9193], ["Ca", 0.5276, 0.38, 0.6883], ["Ca", 0.3503, 0.2943, 0.937], ["Ca", 0.7024, 0.5252, 0.9358], ["Ca", 0.1984, 0.0719, 0.6883], ["O", 0.3051, 0.3032, 0.707], ["O", 0.6726, 0.303, 0.7048], ["O", 0.1889, 0.6664, 0.6083], ["Ca", 0.297, 0.6467, 0.7779], ["Ca", 0.1278, 0.17, 0.5797], ["O", 0.7758, 0.5126, 0.6563], ["O", 0.8803, 0.4271, 0.7544], ["Sc", 0.3092, 0.8685, 0.8858], ["Ca", 0.8722, 0.3978, 0.6809], ["Ca", 0.7518, 0.8422, 0.7245], ["O", 0.3201, 0.8024, 0.9232], ["O", 0.1629, 0.826, 0.9641], ["Sc", 0.1504, 0.6509, 0.94], ["O", 0.7886, 0.5397, 0.8048], ["O", 0.9771, 0.9165, 0.7057], ["Sc", 0.2592, 0.5709, 0.6317], ["O", 0.9648, 0.6346, 0.9299], ["Ca", 0.5189, 0.743, 0.6806], ["O", 0.631, 0.3134, 0.5598], ["O", 0.0015, 0.9894, 0.9663], ["O", 0.3076, 0.6163, 0.7025], ["Sc", 0.9823, 0.8132, 0.9469], ["Ca", 0.6796, 0.213, 0.9469], ["O", 0.1075, 0.4809, 0.9194], ["O", 0.6183, 0.0801, 0.7608], ["O", 0.6339, 0.809, 0.9654], ["O", 0.1751, 0.7353, 0.7545], ["O", 0.7551, 0.8455, 0.657], ["Sc", 0.9509, 0.9541, 0.7705], ["O", 0.9649, 0.9727, 0.5596], ["O", 0.1959, 0.3981, 0.6101], ["Ca", 0.0805, 0.6699, 0.8483], ["O", 0.556, 0.4291, 0.6079], ["O", 0.3971, 0.5284, 0.6521], ["Ca", 0.5259, 0.211, 0.8848], ["O", 0.6699, 0.9691, 0.7023], ["O", 0.6915, 0.2434, 0.8189], ["O", 0.5596, 0.54, 0.5566], ["Sc", 0.7386, 0.4228, 0.835], ["Ca", 0.9758, 0.6044, 0.6292], ["O", 0.1803, 0.2508, 0.9084], ["O", 0.4679, 0.8531, 0.7938], ["O", 0.8313, 0.0785, 0.6038], ["O", 0.6572, 0.3708, 0.9662], ["Ca", 0.9145, 0.4733, 0.8997], ["O", 0.4292, 0.1495, 0.7922], ["Sc", 0.4944, 0.1448, 0.827], ["Sc", 0.6804, 0.4918, 0.5766], ["Ca", 0.4168, 0.1197, 0.5787], ["O", 0.282, 0.6909, 0.8691], ["O", 0.9047, 0.3495, 0.5498], ["O", 0.0856, 0.1724, 0.6562], ["O", 0.091, 0.5018, 0.6542], ["Sc", 0.3301, 0.999, 0.6381], ["Ca", 0.7614, 0.8717, 0.5855], ["O", 0.991, 0.3033, 0.7071], ["Ca", 0.2177, 0.7557, 0.6833], ["O", 0.1492, 0.078, 0.7599], ["Ca", 0.3833, 0.8219, 0.5835], ["Ca", 0.7617, 0.5058, 0.7309], ["Ca", 0.3081, 0.2911, 0.6337], ["O", 0.3196, 0.6427, 0.559], ["Ca", 0.3625, 0.2665, 0.7667], ["O", 0.4219, 0.8859, 0.659], ["O", 0.7872, 0.8793, 0.7937], ["O", 0.9889, 0.6418, 0.7071], ["Ca", 0.5555, 0.0767, 0.6863], ["Ca", 0.4528, 0.6936, 0.942], ["O", 0.8621, 0.7627, 0.6089], ["Ca", 0.1039, 0.2249, 0.7352], ["Ca", 0.2782, 0.4801, 0.8954], ["O", 0.864, 0.0391, 0.7499], ["O", 0.3404, 0.1355, 0.9645], ["O", 0.2363, 0.3422, 0.9669], ["Ca", 0.0283, 0.8235, 0.5781], ["O", 0.4152, 0.1785, 0.6591], ["O", 0.5374, 0.3098, 0.8482], ["O", 0.8584, 0.3904, 0.6075], ["Ca", 0.0959, 0.5232, 0.7309], ["Ca", 0.6534, 0.3091, 0.6323], ["O", 0.167, 0.3529, 0.5578], ["O", 0.2225, 0.8627, 0.5598], ["Ca", 0.4353, 0.5417, 0.731], ["Ca", 0.8531, 0.7178, 0.6803], ["Ca", 0.9572, 0.2694, 0.6298], ["O", 0.2215, 0.0715, 0.612], ["O", 0.4662, 0.5212, 0.9221], ["Ca", 0.1162, 0.0222, 0.8955], ["O", 0.268, 0.6286, 0.9672], ["Ca", 0.6394, 0.6423, 0.6309], ["Ca", 0.3902, 0.5147, 0.5805], ["O", 0.6421, 0.6161, 0.7038], ["O", 0.76, 0.1824, 0.6568], ["Ca", 0.7815, 0.1848, 0.7319], ["O", 0.694, 0.3331, 0.9127], ["Sc", 0.3415, 0.9794, 0.9453], ["O", 0.856, 0.6401, 0.5582], ["O", 0.3026, 0.1888, 0.5569], ["Ca", 0.3871, 0.7991, 0.8323], ["O", 0.4981, 0.0617, 0.6137], ["O", 0.8155, 0.6839, 0.9662], ["O", 0.5767, 0.4397, 0.7579], ["Ca", 0.6777, 0.2997, 0.7787], ["Ca", 0.0685, 0.2903, 0.9405], ["Ca", 0.1999, 0.4031, 0.6825], ["O", 0.9017, 0.7611, 0.756], ["Ca", 0.6275, 0.9672, 0.6314], ["Ca", 0.3851, 0.9646, 0.7666], ["O", 0.2382, 0.4411, 0.755], ["Ca", 0.82, 0.9633, 0.946], ["Sc", 0.6514, 0.9222, 0.775], ["O", 0.4419, 0.0024, 0.8569], ["Ca", 0.8667, 0.0649, 0.6792], ["Ca", 0.0894, 0.4828, 0.578], ["Ca", 0.0014, 0.9538, 0.6348], ["O", 0.5387, 0.7484, 0.6049], ["Sc", 0.0764, 0.8221, 0.7286], ["Ca", 0.7472, 0.2052, 0.579], ["O", 0.1373, 0.8522, 0.8752], ["O", 0.5105, 0.0072, 0.9634], ["O", 0.5465, 0.0135, 0.5595], ["O", 0.5753, 0.7413, 0.7555], ["O", 0.3474, 0.0648, 0.9112], ["O", 0.2562, 0.9338, 0.7105], ["Ca", 0.6931, 0.6461, 0.7809], ["O", 0.1766, 0.6709, 0.8113], ["Ca", 0.9911, 0.6206, 0.7822]]}, "definitions": "The barrier for holes is the channel's valence edge less the insulator's, and that for electrons is the insulator's conduction edge less the channel's. By our own rule, the glass's valence edge passes over one filled level for every 20 anions, which in oxides usually puts it 0.2 to 0.7 eV under the highest, and with nitrogen can put it further. Its conduction edge passes over up to as many empty levels that are spread over fewer than ten atoms.", "run_times": ["r²SCAN and HSE06 on the channel's crystal (4 atoms): 11 s on 16 vCPUs (Intel Xeon).", "melt, quench and vibrations of the glass with PET-MAD, 6 runs (105 atoms): 1,685 to 2,593 s each on 4 vCPUs (AMD EPYC).", "r²SCAN relaxation of the glass in the DFT code, 6 runs (105 atoms): 153 to 380 s each on 16 vCPUs (AMD EPYC, Intel Xeon).", "levels of the glass in the DFT code, once with HSE06 and twice with dielectric-dependent PBE0, 6 runs (105 atoms): 327 to 569 s each on 16 vCPUs (AMD EPYC, Intel Xeon).", "melt and quench of the insulator on the channel with PET-MAD, 10 runs (303 atoms): 678 to 3,423 s each on 16 vCPUs (AMD EPYC, Intel Xeon).", "r²SCAN relaxation of the stack in the DFT code, 10 runs (393 atoms): 610 to 967 s each on 16 vCPUs (AMD EPYC, Intel Xeon)."]}